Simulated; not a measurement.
{"material": "Au(001) on Nb₂O₅(100) (B-type pentoxide structure)", "family": "metal films on oxides and halides", "design": {"metal": "Au(001)", "substrate": "Nb2O5(100)"}, "interface": "Au(001) on Nb₂O₅(100) (B-type pentoxide structure)", "metal_structure": "fcc", "model": "A clean film on a clean face, at 0 K. It is strained to a common cell with at least six of its atoms to a layer, and never to a smaller one or a multiple of that, even where the two lattices match, so it usually meets the face at many different sites. The work of adhesion is the work to part them, or twice the metal's surface energy if that is less. The contact angle follows from it by the Young–Dupré equation.", "method": "r²SCAN+rVV10 with PAW at 450 eV, in the DFT code. The learned potential PET-MAD searched for the face's reconstruction and the film's placing, and DFT relaxed the lowest that it found, with the ceramic's lower half held and the film's outer layers rigid. There is no dipole correction. Each material's crystal and surface energy, and an insulator's band edges, were calculated once beforehand, and aren't among this design's timed runs.", "check_against_measurements": {"summary": "The work of adhesion was compared with published wetting, mostly read at second hand (Harding 1970, Ogino 1973, Li 1992, Gladkikh 2015, and others). Nearly all is of liquid drops, whose works were divided by 0.78, the median ratio of the liquids' measured tensions to the calculated surface energies. On 46 pairs, changes were 0.73 J/m² off, against 0.84 for predicting none, but changes of substrate alone were no better than predicting none, and Fe, Co and Ni on silica came out about 1 J/m² too low. So the least change is supported only for a change of metal. A single contact angle, fitted to all pairs, does better, at 0.60. Pairs that reacted in the laboratory were left out, though some are allowed here, such as Ti on MgO. The angle was not scored, and the height and the barrier are unchecked. Three pairs that were found later, on Y₂O₃ and BaTiO₃, were missed by 0.4 to 0.6 J/m², and leave those figures nearly as they are. Only 16 of the listed crystals were compared, so the rest are unchecked, as are films of Sb, Bi and compounds.", "properties": {"work of adhesion": {"bar": "missed, with an error in a change of 0.73 J/m² where at most 0.45 was allowed, and 73% of signs right where 80% were needed", "least_change_taken_as_resolved": "0.8 J/m²"}}, "failed": {"a work of adhesion's change between two substrates": "an error in a change of 0.68 J/m², against a bar of 0.45 and 0.60 for predicting no change"}}, "warnings": ["A barrier below about 1 eV may be no barrier at all, since r²SCAN's Fermi level stops near its own conduction edge, which lies up to 0.8 eV below HSE06's.", "There is no Hubbard U, and no spin unless the metal is a magnet, so electrons that pass to the oxide's cations are poorly described."], "work_of_adhesion_J_per_m2": 0.64, "work_to_part_J_per_m2": 0.64, "work_to_part_before_sides_relax_J_per_m2": 0.69, "work_to_part_by_PET_MAD_J_per_m2": 0.27, "given_back_as_sides_relax_J_per_m2": {"film": 0.0, "ceramic": 0.04}, "contact_angle_degrees": 123, "metal_surface_energy_J_per_m2": 1.39, "ceramic_surface_energy_mean_of_both_faces_J_per_m2": 1.17, "first_layer_above_highest_ceramic_atom_angstrom": 2.39, "first_layer_to_nearest_ceramic_atom": {"Au–O": {"least_angstrom": 2.43, "mean_angstrom": 2.78, "film_atoms": 10, "film_atoms_near_the_least": 6, "near_means_within_angstrom": 0.35}, "Au–Nb": {"least_angstrom": 3.37, "mean_angstrom": 3.54, "film_atoms": 10, "film_atoms_near_the_least": 10, "near_means_within_angstrom": 0.35}}, "in_the_top_angstrom_of_a_cell_of_the_bare_face": "4 O and 2 Nb", "area_angstrom2": 81.0, "film_principal_strains": [0.0074, -0.0431], "angle_as_laid_between_film_shortest_in_plane_bond_and_face_shortest_repeat_degrees": 0.0, "k_mesh": [5, 2, 1], "electron_barrier_with_HSE06_edges_eV": 0.36, "ceramic_HSE06_gap_on_its_mesh_eV": 4.18, "barrier_range_over_the_middle_atoms_eV": 0.05, "barrier_definition": "The bulk's HSE06 conduction edge, lined up on the electrostatic potential at the slab's middle atoms, less the slab's r²SCAN+rVV10 Fermi level. The range is the span of those atoms' line-ups. That span is between single sites of a thin, relaxed slab, and isn't the mean's error. In 173 test designs the innermost atoms alone moved the mean by at most about 0.25 eV.", "bulk_HSE06_and_r2SCAN_edges_seconds_on_16_CPUs": 34, "crystals": ["Nb₂O₅ is indexed in C2/c, with a = 12.775 Å, b = 4.868 Å, c = 5.549 Å, β = 105.1°, as DFT relaxed it. It started from the Crystallography Open Database's entry 1528678, which PET-MAD relaxed first."], "structure_relaxed_by_PET_MAD": {"cell_angstrom": [[0.0, 5.549, 0.0], [-14.604, 0.0, 0.0], [0.0, 0.0, 31.13]], "elements": ["O", "O", "O", "O", "O", "O", "Nb", "Nb", "Nb", "Nb", "Nb", "Nb", "O", "O", "O", "O", "O", "O", "O", "O", "O", "O", "O", "O", "O", "O", "O", "O", "O", "O", "Nb", "Nb", "Nb", "Nb", "Nb", "Nb", "O", "O", "O", "O", "O", "O", "O", "O", "O", "O", "O", "O", "Nb", "Nb", "Nb", "Nb", "Nb", "Nb", "O", "O", "O", "O", "O", "O", "O", "O", "O", "O", "O", "O", "O", "O", "O", "O", "O", "O", "Nb", "Nb", "Nb", "Nb", "Nb", "Nb", "O", "O", "O", "O", "O", "O", "Au", "Au", "Au", "Au", "Au", "Au", "Au", "Au", "Au", "Au", "Au", "Au", "Au", "Au", "Au", "Au", "Au", "Au", "Au", "Au", "Au", "Au", "Au", "Au", "Au", "Au", "Au", "Au", "Au", "Au", "Au", "Au", "Au", "Au", "Au", "Au", "Au", "Au", "Au", "Au"], "positions_angstrom": [[-5.029, 3.456, 5.5], [-0.161, 3.456, 5.5], [-9.897, 3.456, 5.5], [-9.573, 0.683, 5.501], [-4.705, 0.683, 5.501], [-14.441, 0.683, 5.501], [-8.656, 4.612, 6.29], [-3.788, 4.612, 6.29], [-13.524, 4.612, 6.29], [-5.95, 1.837, 6.291], [-1.082, 1.837, 6.291], [-10.818, 1.837, 6.291], [-7.414, 3.198, 6.31], [-2.546, 3.198, 6.31], [-12.282, 3.198, 6.31], [-7.188, 0.423, 6.31], [-2.32, 0.423, 6.31], [-12.056, 0.423, 6.31], [-5.371, 1.952, 8.089], [-0.503, 1.952, 8.089], [-10.239, 1.952, 8.089], [-9.233, 4.726, 8.088], [-4.365, 4.726, 8.088], [-14.102, 4.726, 8.088], [-7.579, 1.088, 9.42], [-2.711, 1.088, 9.42], [-12.448, 1.088, 9.42], [-7.025, 3.862, 9.42], [-2.157, 3.862, 9.42], [-11.893, 3.862, 9.42], [-6.05, 2.398, 9.815], [-1.182, 2.398, 9.815], [-10.918, 2.398, 9.815], [-8.554, 5.172, 9.814], [-3.686, 5.172, 9.814], [-13.422, 5.172, 9.814], [-5.218, 0.518, 10.628], [-0.35, 0.518, 10.628], [-10.087, 0.518, 10.628], [-9.386, 3.292, 10.628], [-4.518, 3.292, 10.628], [-14.254, 3.292, 10.628], [-6.957, 2.232, 11.742], [-2.088, 2.232, 11.737], [-11.825, 2.229, 11.741], [-7.65, 5.006, 11.742], [-2.782, 5.008, 11.737], [-12.518, 5.009, 11.742], [-6.106, 0.334, 12.508], [-1.239, 0.335, 12.508], [-10.975, 0.336, 12.516], [-8.501, 3.111, 12.515], [-3.631, 3.111, 12.509], [-13.369, 3.11, 12.507], [-5.155, 4.422, 12.94], [-0.285, 4.424, 12.944], [-10.018, 4.425, 12.941], [-9.457, 1.652, 12.941], [-4.586, 1.651, 12.942], [-14.321, 1.65, 12.941], [-7.842, 3.547, 14.314], [-2.95, 3.59, 14.286], [-12.683, 3.556, 14.291], [-6.79, 0.777, 14.29], [-1.927, 0.813, 14.279], [-11.639, 0.773, 14.31], [-9.63, 5.119, 16.073], [-4.698, 5.239, 16.089], [-14.44, 5.246, 15.955], [-5.043, 2.468, 15.955], [-0.187, 2.475, 16.071], [-9.862, 2.348, 16.082], [-8.4, 3.654, 16.079], [-3.527, 3.672, 16.045], [-13.3, 3.681, 16.034], [-6.17, 0.911, 16.033], [-1.336, 0.901, 16.034], [-11.079, 0.88, 16.076], [-7.432, 2.099, 16.931], [-2.638, 2.134, 16.861], [-12.361, 2.102, 16.868], [-7.134, 4.875, 16.872], [-2.237, 4.91, 16.863], [-12.057, 4.88, 16.936], [-12.754, 4.879, 19.296], [-9.794, 4.888, 19.326], [-6.866, 4.867, 19.291], [-3.973, 4.857, 19.326], [-15.641, 4.853, 19.293], [-12.729, 7.651, 19.288], [-9.797, 7.663, 19.326], [-6.844, 7.642, 19.293], [-3.954, 7.631, 19.3], [-15.619, 7.628, 19.324], [-14.169, 6.268, 21.409], [-11.266, 6.276, 21.432], [-8.33, 6.272, 21.421], [-5.434, 6.273, 21.414], [-2.497, 6.258, 21.433], [-14.169, 3.499, 21.41], [-11.27, 3.5, 21.422], [-8.334, 3.499, 21.432], [-5.434, 3.493, 21.41], [-2.498, 3.485, 21.434], [-12.725, 4.894, 23.58], [-9.804, 4.894, 23.58], [-6.883, 4.894, 23.58], [-3.962, 4.894, 23.58], [-15.646, 4.894, 23.58], [-12.725, 7.668, 23.58], [-9.804, 7.668, 23.58], [-6.883, 7.668, 23.58], [-3.962, 7.668, 23.58], [-15.646, 7.668, 23.58], [-14.185, 6.281, 25.63], [-11.264, 6.281, 25.63], [-8.344, 6.281, 25.63], [-5.423, 6.281, 25.63], [-2.502, 6.281, 25.63], [-14.185, 3.506, 25.63], [-11.264, 3.506, 25.63], [-8.344, 3.506, 25.63], [-5.423, 3.506, 25.63], [-2.502, 3.506, 25.63]]}, "structure_relaxed_by_DFT": {"cell_angstrom": [[0.0, 5.549, 0.0], [-14.604, 0.0, 0.0], [0.0, 0.0, 31.13]], "elements": ["O", "O", "O", "O", "O", "O", "Nb", "Nb", "Nb", "Nb", "Nb", "Nb", "O", "O", "O", "O", "O", "O", "O", "O", "O", "O", "O", "O", "O", "O", "O", "O", "O", "O", "Nb", "Nb", "Nb", "Nb", "Nb", "Nb", "O", "O", "O", "O", "O", "O", "O", "O", "O", "O", "O", "O", "Nb", "Nb", "Nb", "Nb", "Nb", "Nb", "O", "O", "O", "O", "O", "O", "O", "O", "O", "O", "O", "O", "O", "O", "O", "O", "O", "O", "Nb", "Nb", "Nb", "Nb", "Nb", "Nb", "O", "O", "O", "O", "O", "O", "Au", "Au", "Au", "Au", "Au", "Au", "Au", "Au", "Au", "Au", "Au", "Au", "Au", "Au", "Au", "Au", "Au", "Au", "Au", "Au", "Au", "Au", "Au", "Au", "Au", "Au", "Au", "Au", "Au", "Au", "Au", "Au", "Au", "Au", "Au", "Au", "Au", "Au", "Au", "Au"], "positions_angstrom": [[-5.029, 3.456, 5.5], [-0.161, 3.456, 5.5], [-9.897, 3.456, 5.5], [-9.573, 0.683, 5.501], [-4.705, 0.683, 5.501], [-14.441, 0.683, 5.501], [-8.656, 4.612, 6.29], [-3.788, 4.612, 6.29], [-13.524, 4.612, 6.29], [-5.95, 1.837, 6.291], [-1.082, 1.837, 6.291], [-10.818, 1.837, 6.291], [-7.414, 3.198, 6.31], [-2.546, 3.198, 6.31], [-12.282, 3.198, 6.31], [-7.188, 0.423, 6.31], [-2.32, 0.423, 6.31], [-12.056, 0.423, 6.31], [-5.371, 1.952, 8.089], [-0.503, 1.952, 8.089], [-10.239, 1.952, 8.089], [-9.233, 4.726, 8.088], [-4.365, 4.726, 8.088], [-14.102, 4.726, 8.088], [-7.579, 1.088, 9.42], [-2.711, 1.088, 9.42], [-12.448, 1.088, 9.42], [-7.025, 3.862, 9.42], [-2.157, 3.862, 9.42], [-11.893, 3.862, 9.42], [-6.05, 2.398, 9.815], [-1.182, 2.398, 9.815], [-10.918, 2.398, 9.815], [-8.554, 5.172, 9.814], [-3.686, 5.172, 9.814], [-13.422, 5.172, 9.814], [-5.218, 0.518, 10.628], [-0.35, 0.518, 10.628], [-10.087, 0.518, 10.628], [-9.386, 3.292, 10.628], [-4.518, 3.292, 10.628], [-14.254, 3.292, 10.628], [-6.955, 2.236, 11.721], [-2.087, 2.237, 11.722], [-11.822, 2.234, 11.722], [-7.652, 5.008, 11.721], [-2.783, 5.011, 11.722], [-12.519, 5.011, 11.722], [-6.117, 0.352, 12.52], [-1.251, 0.353, 12.53], [-10.986, 0.354, 12.531], [-8.489, 3.128, 12.529], [-3.619, 3.128, 12.533], [-13.357, 3.127, 12.522], [-5.152, 4.435, 12.927], [-0.281, 4.436, 12.932], [-10.016, 4.436, 12.93], [-9.459, 1.662, 12.929], [-4.59, 1.662, 12.933], [-14.323, 1.661, 12.928], [-7.817, 3.576, 14.271], [-2.951, 3.603, 14.265], [-12.67, 3.581, 14.258], [-6.805, 0.803, 14.257], [-1.922, 0.829, 14.262], [-11.655, 0.804, 14.273], [-9.585, 5.208, 15.98], [-4.695, 5.253, 16.012], [-14.427, 5.259, 15.927], [-5.048, 2.478, 15.921], [-0.182, 2.486, 16.003], [-9.892, 2.435, 15.994], [-8.409, 3.727, 16.052], [-3.536, 3.739, 16.056], [-13.294, 3.746, 16.022], [-6.181, 0.97, 16.021], [-1.332, 0.967, 16.049], [-11.067, 0.953, 16.057], [-7.488, 2.105, 16.834], [-2.672, 2.104, 16.794], [-12.388, 2.108, 16.808], [-7.096, 4.88, 16.812], [-2.198, 4.879, 16.793], [-11.988, 4.883, 16.836], [-12.762, 4.833, 19.231], [-9.789, 4.827, 19.22], [-6.865, 4.828, 19.23], [-3.986, 4.817, 19.221], [-15.624, 4.822, 19.208], [-12.743, 7.607, 19.226], [-9.811, 7.6, 19.219], [-6.847, 7.603, 19.234], [-3.978, 7.597, 19.209], [-15.612, 7.592, 19.222], [-14.18, 6.236, 21.322], [-11.266, 6.234, 21.313], [-8.335, 6.234, 21.317], [-5.425, 6.238, 21.317], [-2.502, 6.229, 21.309], [-14.179, 3.464, 21.317], [-11.268, 3.46, 21.315], [-8.338, 3.46, 21.315], [-5.424, 3.461, 21.322], [-2.496, 3.454, 21.308], [-12.723, 4.864, 23.434], [-9.802, 4.864, 23.434], [-6.882, 4.864, 23.434], [-3.961, 4.864, 23.434], [-15.644, 4.864, 23.434], [-12.723, 7.638, 23.434], [-9.802, 7.638, 23.434], [-6.882, 7.638, 23.434], [-3.961, 7.638, 23.434], [-15.644, 7.638, 23.434], [-14.184, 6.251, 25.484], [-11.263, 6.251, 25.484], [-8.342, 6.251, 25.484], [-5.421, 6.251, 25.484], [-2.5, 6.251, 25.484], [-14.184, 3.476, 25.484], [-11.263, 3.476, 25.484], [-8.342, 3.476, 25.484], [-5.421, 3.476, 25.484], [-2.5, 3.476, 25.484]]}, "run_times": ["search of a film's placings with PET-MAD (124 atoms): 122 s on 16 vCPUs (AMD EPYC).", "r²SCAN+rVV10 relaxation of a slab, 5 runs (40 to 124 atoms): 55 to 406 s each on 16 vCPUs (AMD EPYC, Intel Xeon).", "r²SCAN+rVV10 levels of a slab (124 atoms): 86 s on 16 vCPUs (AMD EPYC)."]}